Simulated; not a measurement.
{"formula": "K2HfTiO5", "space_group": "Cmc2_1", "property": "Bader charges", "method": {"name": "r²SCAN, with Bader's analysis of the density", "program": "our DFT code", "known_error": "In our tests on over 100 crystals, our DFT code's and VASP's mean charges of an element differed by 0.01 e in the median, and by about 0.3 e at most, in perchlorates, where our DFT code's match a calculation with all the electrons."}, "notes": ["Sites are numbered by element in the order of the structure's list, and are given only where an element's atoms differ by 0.05 e or more.", "A Bader charge is not an oxidation state: in a salt it's usually smaller, and in an alloy it also counts how the atoms share the space.", "Our own script averages the atoms' charges, and gives any maximum of the density on a bond between two like atoms of a non-metal or metalloid to those atoms.", "The values leave out spin–orbit coupling.", "The remaining notes are on the crystal's structure and ground state.", "In a wide-gap oxide of Ti, V, Nb, Ta, Mo or W, the gap in r²SCAN is typically 0 to 15% below the measured edge of absorption, by our tests."], "values": {"mean_charges_e": {"K": 0.84, "Hf": 2.66, "Ti": 2.25, "O": -1.32}, "charges_of_unlike_sites_e": {"O1": -1.31, "O2": -1.41, "O3": -1.38, "O4": -1.31, "O5": -1.19}, "mean_basin_volumes_Å3": {"K": 19.0, "Hf": 10.6, "Ti": 7.7, "O": 16.0}}, "structure": {"cell": {"a": 3.284, "b": 12.746, "c": 13.012}, "sites": [["K", "4a", 0, 0.0739, 0], ["K", "4a", 0, 0.1694, 0.3837], ["Hf", "4a", 0, 0.2226, 0.6504], ["Ti", "4a", 0, 0.4819, 0.2324], ["O", "4a", 0, 0.0499, 0.6624], ["O", "4a", 0, 0.2753, 0.0489], ["O", "4a", 0, 0.317, 0.2481], ["O", "4a", 0, 0.3755, 0.6833], ["O", "4a", 0, 0.4936, 0.8627]], "relaxed_in": "r²SCAN", "starting_structure": "a calculated one from the Alexandria database"}, "ground_state": {"method": "r²SCAN", "program": "our DFT code", "energy_above_hull_meV_per_atom": 62, "magnetic_order": "none"}, "run_times": {"this_property": ["Our DFT code, r²SCAN single point with Bader charges (18 atoms, 160 k-points): 84 s on 4 vCPUs (Intel Xeon)."]}}